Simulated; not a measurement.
{"formula": "NbS2Br2", "space_group": "C2/m", "property": "relaxed structure and formation energy", "method": {"name": "r²SCAN+rVV10", "program": "dft", "known_error": "On layered crystals in our tests, it missed measured formation enthalpies by 0.08 eV per atom and volumes by 1.9% on average. Its competing phases and elements may have used any of our builds. Put on one zero, their energies agreed within 0.13 meV per atom in nine of ten, but about one magnetic run in fifty ended in another state."}, "notes": ["A learned potential took the relaxation's first steps, and DFT finished it. No distortion of lower symmetry was looked for, except any that an order of spins or orbitals brings, so the crystal may be unstable against one.", "The hull is built from a list of measured and predicted phases of these elements, in the same method. Most of those were relaxed by a learned potential and then loosely by DFT, which in a few left the potential's cell as it was.", "In our tests the cohesive energies of 22 transition metals missed by 0.4 eV per atom on average, and a compound carries its elements' errors in proportion.", "A label such as S1 counts that element's sites, in the structure's order.", "The formation energy is relative to bcc Nb, orthorhombic S₈ and solid Br₂.", "The gap in r²SCAN+rVV10 is typically 20 to 30% too narrow, by our tests."], "values": {"formation_energy_eV_per_atom": -1.01, "energy_above_hull_meV_per_atom": 0, "cohesive_energy_eV_per_atom": 4.19, "band_gap_eV": 1.61, "gap_is_direct": false, "least_direct_gap_eV": 1.63, "density_g_per_cm3": 4.33, "volume_Å3_per_atom": 24.31, "magnetic_order": "none", "dimensions_of_bonding": 2, "is_polar": false, "nearest_neighbours_Å": {"S–S": 2.01, "Nb–S": 2.48, "Nb–Br": 2.73}, "neighbours": {"Nb": "4 S (2 at 2.48 and 2 at 2.49 Å), 4 Br (2 at 2.73 and 2 at 2.76 Å) and 1 Nb at 2.85 Å", "S1": "1 S at 2.01 Å and 2 Nb at 2.49 Å", "S2": "1 S at 2.01 Å and 2 Nb at 2.48 Å", "Br": "2 Nb at 2.73 and 2.76 Å (105° apart)"}, "lowest_mixture_of_other_formulas": [{"formula": "Nb4S9Br8", "space_group": "I4mm", "share_of_atoms": 0.467, "formation_energy_eV_per_atom": -0.92, "structure_is_by_analogy": true}, {"formula": "NbBr5", "space_group": "Pnma", "share_of_atoms": 0.267, "formation_energy_eV_per_atom": -1.008, "structure_is_from": "the Materials Project"}, {"formula": "NbS3", "space_group": "P2_1/m", "share_of_atoms": 0.267, "formation_energy_eV_per_atom": -0.973, "structure_is_from": "the Materials Project"}], "energy_above_that_mixture_meV_per_atom": -52}, "structure": {"cell": {"a": 6.593, "b": 11.357, "c": 6.918, "beta": 110.16}, "sites": [["Nb", "4g", 0, 0.1256, 0], ["S", "4i", 0.1419, 0, 0.3131], ["S", "4i", 0.3261, 0, 0.1338], ["Br", "8j", 0.2302, 0.2036, 0.7635]], "relaxed_in": "r²SCAN+rVV10", "before_relaxation": {"source": "a calculated one from the Materials Project", "space_group": "C2/m", "cell": {"a": 6.664, "b": 11.45, "c": 7.153, "beta": 109.52}, "sites": [["Nb", "4g", 0, 0.1257, 0], ["S", "4i", 0.1386, 0, 0.302], ["S", "4i", 0.3215, 0, 0.129], ["Br", "8j", 0.2309, 0.2042, 0.7702]]}}, "notes_on_the_results": {"notes": ["Through its 4 S and 4 Br, Nb shares a face with 1 Nb, and edges with 2 Nb.", "The strongest bonds, judged by their lengths, form layers, and the shortest contact between those is S–S at 3.68 Å.", "Another structure of this formula, one from the Materials Project in space group P-1, is level with the crystal, and has nearly the same volume.", "No moments survive from a start with parallel spins.", "The band gap is indirect, from a point near k = (0, 0.72, 0.5) to the zone-boundary point k = (0, 1, 0.5). At their nearest, the two edges' k-points lie 0.15 Å⁻¹ apart. The least direct gap lies at the zone-boundary point k = (0, 1, 0.5). Here k is in the reciprocal axes of the conventional cell."]}, "run_times": {"relaxation_and_ground_state": ["r²SCAN+rVV10 single point (10 atoms, 32 k-points, spin-polarised): 11 s on 4 vCPUs (AMD EPYC).", "r²SCAN+rVV10 relaxation (10 atoms, 32 k-points, 8 steps): 15 s on 4 vCPUs (AMD EPYC).", "r²SCAN+rVV10 relaxation (10 atoms, 180 k-points, 2 steps): 9 s on 16 vCPUs (AMD EPYC).", "r²SCAN+rVV10 single point with band energies (10 atoms, 36 k-points, bands at 98 k-points): 7 s on 16 vCPUs (AMD EPYC).", "r²SCAN+rVV10 single point with band energies, 2 runs (10 atoms, 36 k-points): 6 s (bands at 37 k-points) and 10 s (bands at 32 k-points) on 4 vCPUs (AMD EPYC).", "Together these used 7.1 vCPU-minutes."]}}